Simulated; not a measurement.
{"formula": "K3U2HfS6", "space_group": "C2/m", "property": "Bader charges", "method": {"name": "r²SCAN, with Bader's analysis of the density", "program": "our DFT code", "known_error": "In our tests on over 100 crystals, our DFT code's and VASP's mean charges of an element differed by 0.01 e in the median, and by about 0.3 e at most, in perchlorates, where our DFT code's match a calculation with all the electrons."}, "notes": ["A Bader charge is not an oxidation state: in a salt it's usually smaller, and in an alloy it also counts how the atoms share the space.", "Our own script averages the atoms' charges, and gives any maximum of the density on a bond between two like atoms of a non-metal or metalloid to those atoms.", "Electrons between the atoms, as in an electride, count as an atom's unless the density has a maximum there.", "The values leave out spin–orbit coupling.", "The remaining notes are on the crystal's structure and ground state.", "A partly filled 5f shell has several states in r²SCAN, and a calculation can end in one that is up to 0.1 eV per atom above the lowest, with another gap and another ranking of the magnetic orders. In our tests, r²SCAN's volumes for metals with moments on uranium ran from 4% too small to 7% too large.", "DFT can miss strong correlation in the 5f bands of uranium, so the real states at the Fermi level may be quite different.", "r²SCAN can give a metal moments that are too large, or that the real one lacks, and can choose the wrong order."], "caution": "The crystal's structure or ground state is in some doubt; see the notes after the results.", "structure": {"cell": {"a": 6.894, "b": 11.924, "c": 7.735, "beta": 107.33}, "sites": [["K", "2a", 0, 0, 0], ["K", "4g", 0, 0.33, 0], ["U", "4h", 0, 0.1665, 0.5], ["Hf", "2d", 0, 0.5, 0.5], ["S", "4i", 0.2574, 0, 0.7046], ["S", "8j", 0.2244, 0.3444, 0.7047]], "relaxed_in": "r²SCAN", "starting_structure": "a calculated one from the Alexandria database"}, "values": {"mean_charges_e": {"K": 0.79, "U": 1.87, "Hf": 2.1, "S": -1.37}, "mean_basin_volumes_Å3": {"K": 20.8, "U": 21.6, "Hf": 13.6, "S": 30.7}}, "ground_state": {"method": "r²SCAN", "program": "our DFT code", "energy_above_hull_meV_per_atom": 30, "magnetic_order": "antiferromagnetic"}, "notes_on_the_results": {"notes": ["The remaining notes are on the crystal's structure and ground state.", "The ground state's moments on uranium are the spins alone, without the orbital moments that spin–orbit coupling brings. The real moments on uranium, and their order, may be quite different, and in many such metals they vanish.", "In its magnetic order, a distortion strains the crystal by up to 0.3% and shifts atoms by up to 0.01 Å, which is averaged out in the structure that is given."]}, "run_times": {"this_property": ["Our DFT code, r²SCAN single point with Bader charges (24 atoms, 180 k-points, spin-polarised): 19 min on 32 vCPUs (Intel Xeon)."]}}